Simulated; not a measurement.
{"material": "amorphous SiO₂/largely crystalline HfO₂ with an oxide layer of 75% Tb and 25% Y", "family": "dipole layers between amorphous silica and largely crystalline hafnia", "design": {"dopant": "Tb", "codopant": "Y", "share": 25}, "added_cations_1e14_per_cm2": {"Tb": 5.44, "Y": 1.81}, "method": "Learned potentials made this structure. NEP89 quenched the two films, and PET-MAD relaxed them, and then, with every mass set to 25 u, melted the middle of the stack at 5000 K, held it at 3200 K for 4.5 ps, cooled it to 1400 K in 9 ps and then to 100 K, and relaxed it. r²SCAN in our DFT code at 500 eV (PAW, Γ point, dipole correction) then relaxed it for up to 12 steps, towards 0.12 eV/Å. Atoms tagged 0 stayed where the potentials put them, and those tagged 2 moved as one body. The undoped stacks' and crystalline oxides' values were calculated beforehand in our DFT code, with the same PAW files. A threshold shift is the vacuum step of a blank, which is the same stack with a layer of HfO₂, less this stack's. The learned potential is poor for open 4f shells, so it melted Y in place of Tb, and only the DFT relaxation tells the two apart. There Tb is trivalent, with its 4f electrons held in the core, so their levels are left out of the gap.", "check_against_measurements": "This method missed its check: for six elements, differences between mean shifts were 0.32 V off, where 0.25 was allowed and predicting no change gives 0.44. That supports a large change's direction, and not its size. The other quantities are unchecked. No measured shift was compared for Tb. Measured with Y alone, in other stacks: −0.14 V for 0.1 nm of its oxide, and −0.22 V for 0.7 nm (Zheng et al., IEEE Transactions on Electron Devices, 2022).", "limits": "There is no silicon channel, gate metal or fixed charge, and the layer was put at the interface by hand. The potentials have no explicit long-range electrostatics. PET-MAD's energies favour large dipoles more than r²SCAN's do, so it probably exaggerates differences between layers. The slab's free faces can set its gap. The melt's height is fixed by an assumed volume for each oxide, which the added thickness mostly repeats.", "note": "This is one small glass. Its step scatters from glass to glass by 0.6 to 1.2 V, depending on the layer, so only the mean of many is a prediction. A state's shares are as our DFT code divides it among the atoms, and another division would give other shares.", "caution": "Some of these results are doubtful; see the notes after them.", "zero_of_the_shifts": "The blank only adds HfO₂ to HfO₂, which should shift nothing, yet its vacuum step lies 0.26 ± 0.05 V from that of the stack with no layer, for an unknown cause. So the zero of these shifts is unsure by about that much, and those from the blank were mostly more negative than the measured ones.", "threshold_shift_of_all_cells_V": {"mean": -0.45, "standard_error": 0.07, "cells": 126, "mean_from_the_stack_with_no_layer": -0.193}, "r2SCAN": {"vacuum_step_hafnia_less_silica_eV": -2.017, "slab_gap_eV": 3.341, "highest_filled_state_shares": {"O": 0.92, "Si": 0.0, "Hf": 0.01, "Tb": 0.07, "Y": 0.0}, "lowest_empty_state_shares": {"O": 0.39, "Si": 0.0, "Hf": 0.61, "Tb": 0.0, "Y": 0.0}, "threshold_shift_V": 0.787, "largest_force_left_eV_per_angstrom": 0.089, "dopants": {"Tb": {"effective_coordination_number": 4.98, "oxygen_bond_angstrom": 2.258, "share_of_its_oxygens_on_Si": 0.6, "share_of_its_oxygens_on_Hf": 0.43}, "Y": {"effective_coordination_number": 5.11, "oxygen_bond_angstrom": 2.263, "share_of_its_oxygens_on_Si": 0.27, "share_of_its_oxygens_on_Hf": 0.64}}, "Si_O_Si_bridges": 40, "oxygens_on_one_Si": 16, "O_O_bonds": 0}, "structure_from_the_learned_potentials": {"cell_angstrom": [10.5, 10.5, 29.0], "elements": "O Si O O Si Si O O O O O Si O Si O Si O O Si O O O O Si Si O Si O Si O Si O O O Si Si O O Si O O O Si O Si O Si Si Si O O O Si Si O O O Si O O O O O O O Si O O O O O O O O O Hf Hf O O O O O O O O Hf O O O O O O O Hf O O O O O O Hf Hf O O O O Hf O Hf Hf O O O Hf Hf O O O O Hf O O O Hf O Hf O O O Hf Hf Hf O Hf O Hf O Hf Hf Hf Hf O O Hf Tb Tb Tb Tb Y O O Tb O O O O O O O O Tb O Y O", "tags": "10000011001001100010110110111100101010111001000100110000111000100000101021221112222212211222121221111221111112211112122111212222222222111122111111111111111111111111", "positions_angstrom": [[8.307, 9.344, 9.516], [5.124, 1.172, 6.123], [5.323, 3.706, 8.461], [8.865, 1.651, 5.826], [7.66, 2.62, 6.345], [10.136, 1.412, 6.796], [6.578, 10.172, 14.503], [3.821, 0.373, 10.334], [8.237, 4.099, 6.092], [4.528, 6.225, 8.467], [2.077, 6.14, 14.131], [8.641, 9.618, 7.953], [7.549, 8.554, 5.101], [2.648, 2.089, 13.391], [3.109, 2.56, 11.868], [0.167, 6.698, 8.487], [8.772, 8.165, 7.251], [3.753, 8.69, 8.928], [2.913, 10.014, 9.341], [9.89, 0.076, 7.674], [9.9, 4.505, 9.892], [1.469, 0.968, 13.487], [0.75, 8.021, 7.691], [0.671, 8.553, 11.042], [1.855, 7.77, 13.873], [2.434, 0.303, 7.986], [7.249, 8.503, 10.484], [10.068, 9.411, 11.791], [2.278, 3.568, 10.843], [3.283, 4.256, 9.81], [5.025, 7.752, 8.511], [9.002, 6.321, 5.282], [6.333, 2.015, 10.228], [10.246, 2.674, 7.824], [7.768, 10.286, 15.618], [6.013, 2.256, 8.658], [1.569, 7.881, 12.267], [3.163, 4.462, 7.063], [10.193, 3.004, 9.462], [1.692, 4.732, 11.822], [6.465, 9.608, 11.402], [3.552, 1.296, 5.742], [1.809, 5.321, 6.761], [3.236, 8.418, 14.477], [9.44, 5.14, 6.31], [1.423, 5.681, 8.314], [2.34, 0.419, 6.377], [1.328, 4.821, 13.43], [8.935, 7.883, 5.642], [7.305, 10.165, 7.228], [1.585, 9.459, 10.092], [7.67, 4.021, 11.532], [4.047, 4.688, 8.455], [1.264, 8.144, 6.141], [5.156, 1.198, 7.761], [0.493, 4.634, 6.041], [6.227, 7.712, 9.555], [7.76, 2.496, 11.12], [9.062, 2.07, 10.23], [9.471, 5.82, 7.788], [0.996, 1.225, 5.971], [10.416, 8.448, 5.238], [10.224, 4.99, 13.44], [2.024, 6.709, 5.895], [6.22, 2.295, 5.633], [6.49, 9.203, 6.18], [7.465, 2.416, 7.949], [5.609, 8.139, 7.035], [0.032, 7.255, 10.073], [2.268, 9.375, 5.854], [1.177, 2.656, 10.086], [5.518, 10.246, 5.445], [4.419, 5.025, 23.849], [2.896, 7.33, 17.916], [6.903, 10.274, 22.081], [8.378, 3.274, 23.468], [9.566, 6.609, 19.811], [5.365, 10.452, 18.033], [0.125, 5.18, 16.308], [1.653, 3.271, 22.083], [4.421, 8.523, 23.846], [6.9, 3.275, 22.086], [9.626, 3.282, 21.881], [4.421, 1.524, 23.846], [0.276, 7.031, 18.218], [5.788, 5.025, 22.376], [4.378, 10.276, 21.889], [8.014, 7.551, 11.534], [5.717, 3.293, 18.31], [1.653, 6.771, 22.085], [1.979, 1.519, 23.896], [9.673, 1.526, 23.835], [0.05, 8.546, 20.262], [0.54, 5.021, 22.368], [0.227, 1.638, 16.158], [7.233, 8.525, 23.897], [1.978, 5.018, 23.898], [0.321, 1.505, 20.142], [5.567, 8.501, 20.006], [7.745, 9.965, 18.928], [4.317, 10.158, 19.78], [0.543, 8.52, 22.365], [4.375, 6.776, 21.89], [2.987, 8.394, 20.221], [8.253, 1.619, 20.026], [0.17, 10.133, 18.168], [6.87, 1.485, 18.498], [0.26, 3.179, 18.134], [6.559, 8.504, 17.97], [0.543, 1.52, 22.365], [7.234, 1.523, 23.896], [5.317, 1.484, 20.192], [8.084, 7.127, 18.496], [1.403, 1.385, 17.911], [4.269, 3.43, 19.713], [1.979, 8.522, 23.896], [7.987, 8.861, 16.422], [6.902, 6.774, 22.086], [1.656, 10.271, 22.08], [1.59, 8.629, 18.787], [2.032, 3.462, 14.07], [8.184, 3.166, 18.097], [9.672, 5.026, 23.842], [9.519, 3.257, 19.738], [9.673, 8.522, 23.837], [8.379, 6.772, 23.469], [4.373, 3.279, 21.891], [9.626, 6.775, 21.88], [7.231, 5.024, 23.899], [3.124, 3.27, 23.475], [8.379, 10.272, 23.466], [5.79, 1.523, 22.374], [9.629, 10.274, 21.88], [3.126, 10.27, 23.472], [2.329, 0.201, 16.291], [6.956, 5.003, 18.337], [2.833, 2.631, 18.601], [4.197, 6.741, 19.699], [3.125, 6.77, 23.475], [5.791, 8.524, 22.374], [9.467, 10.419, 19.796], [5.576, 5.095, 20.238], [0.29, 5.017, 20.203], [0.721, 0.068, 15.043], [1.703, 4.958, 17.92], [8.267, 9.958, 12.715], [9.384, 6.914, 16.442], [3.982, 6.696, 16.095], [4.388, 10.141, 15.494], [3.366, 4.865, 16.691], [7.863, 5.283, 16.538], [5.172, 0.856, 11.836], [5.32, 8.441, 16.387], [3.074, 5.105, 19.733], [0.646, 8.414, 14.806], [5.528, 6.547, 18.082], [8.302, 4.974, 19.86], [7.537, 1.063, 16.595], [2.586, 10.459, 18.898], [4.02, 1.317, 13.855], [9.145, 5.577, 11.538], [7.487, 1.467, 12.335], [9.421, 3.471, 16.286], [9.146, 10.448, 14.721]]}, "structure_after_r2SCAN": {"cell_angstrom": [10.5, 10.5, 29.0], "elements": "O Si O O Si Si O O O O O Si O Si O Si O O Si O O O O Si Si O Si O Si O Si O O O Si Si O O Si O O O Si O Si O Si Si Si O O O Si Si O O O Si O O O O O O O Si O O O O O O O O O Hf Hf O O O O O O O O Hf O O O O O O O Hf O O O O O O Hf Hf O O O O Hf O Hf Hf O O O Hf Hf O O O O Hf O O O Hf O Hf O O O Hf Hf Hf O Hf O Hf O Hf Hf Hf Hf O O Hf Tb Tb Tb Tb Y O O Tb O O O O O O O O Tb O Y O", "tags": "10000011001001100010110110111100101010111001000100110000111000100000101021221112222212211222121221111221111112211112122111212222222222111122111111111111111111111111", "positions_angstrom": [[8.333, 9.355, 9.53], [5.124, 1.172, 6.123], [5.323, 3.706, 8.461], [8.865, 1.651, 5.826], [7.66, 2.62, 6.345], [10.136, 1.412, 6.796], [6.616, 9.978, 14.207], [3.821, 0.392, 10.321], [8.237, 4.099, 6.092], [4.528, 6.225, 8.467], [2.187, 5.923, 14.031], [8.641, 9.618, 7.953], [7.549, 8.554, 5.101], [2.623, 1.953, 13.31], [3.146, 2.523, 11.841], [0.167, 6.698, 8.487], [8.772, 8.165, 7.251], [3.753, 8.69, 8.928], [2.926, 10.024, 9.334], [9.89, 0.076, 7.674], [9.934, 4.49, 9.871], [1.513, 0.77, 13.261], [0.75, 8.021, 7.691], [0.769, 8.463, 11.015], [1.941, 7.535, 13.711], [2.434, 0.303, 7.986], [7.221, 8.495, 10.427], [10.27, 9.302, 11.906], [2.29, 3.498, 10.81], [3.276, 4.248, 9.804], [5.025, 7.752, 8.511], [9.002, 6.321, 5.282], [6.336, 2.042, 10.228], [10.246, 2.674, 7.824], [7.811, 9.975, 15.317], [6.013, 2.256, 8.658], [1.69, 7.636, 12.105], [3.163, 4.462, 7.063], [10.211, 2.985, 9.455], [1.635, 4.614, 11.788], [6.425, 9.63, 11.267], [3.552, 1.296, 5.742], [1.809, 5.321, 6.761], [3.296, 8.233, 14.254], [9.44, 5.14, 6.31], [1.423, 5.681, 8.314], [2.34, 0.419, 6.377], [1.282, 4.682, 13.389], [8.935, 7.883, 5.642], [7.305, 10.165, 7.228], [1.608, 9.425, 10.066], [7.654, 4.082, 11.485], [4.047, 4.688, 8.455], [1.264, 8.144, 6.141], [5.156, 1.198, 7.761], [0.493, 4.634, 6.041], [6.262, 7.644, 9.509], [7.745, 2.551, 11.098], [9.061, 2.079, 10.242], [9.471, 5.82, 7.788], [0.996, 1.225, 5.971], [10.416, 8.448, 5.238], [10.203, 5.057, 13.379], [2.024, 6.709, 5.895], [6.22, 2.295, 5.633], [6.49, 9.203, 6.18], [7.465, 2.416, 7.949], [5.609, 8.139, 7.035], [0.017, 7.246, 10.053], [2.268, 9.375, 5.854], [1.189, 2.587, 10.054], [5.518, 10.246, 5.445], [4.465, 4.675, 23.447], [2.973, 6.975, 17.515], [6.949, 9.924, 21.679], [8.424, 2.924, 23.066], [9.649, 6.268, 19.396], [5.363, 10.148, 17.637], [0.234, 4.785, 15.94], [1.699, 2.921, 21.68], [4.467, 8.173, 23.443], [6.946, 2.925, 21.683], [9.672, 2.932, 21.479], [4.467, 1.174, 23.444], [0.352, 6.68, 17.808], [5.834, 4.675, 21.974], [4.424, 9.926, 21.486], [8.023, 7.63, 11.519], [5.771, 2.948, 17.926], [1.699, 6.42, 21.682], [2.025, 1.169, 23.494], [9.719, 1.176, 23.432], [0.12, 8.194, 19.86], [0.586, 4.671, 21.965], [0.285, 1.315, 15.846], [7.279, 8.175, 23.494], [2.024, 4.668, 23.495], [0.374, 1.144, 19.735], [5.614, 8.15, 19.619], [7.753, 9.613, 18.6], [4.356, 9.807, 19.392], [0.589, 8.17, 21.963], [4.421, 6.426, 21.488], [3.034, 8.031, 19.806], [8.317, 1.272, 19.649], [0.185, 9.77, 17.777], [6.907, 1.162, 18.161], [0.298, 2.852, 17.78], [6.646, 8.136, 17.609], [0.589, 1.17, 21.962], [7.28, 1.173, 23.493], [5.368, 1.137, 19.811], [8.157, 6.775, 18.099], [1.419, 1.056, 17.615], [4.325, 3.093, 19.316], [2.025, 8.172, 23.494], [8.041, 8.537, 16.066], [6.948, 6.424, 21.684], [1.702, 9.921, 21.677], [1.652, 8.287, 18.36], [1.864, 3.257, 13.988], [8.22, 2.836, 17.739], [9.718, 4.676, 23.439], [9.56, 2.928, 19.355], [9.719, 8.172, 23.434], [8.425, 6.422, 23.067], [4.419, 2.929, 21.488], [9.672, 6.425, 21.478], [7.277, 4.674, 23.497], [3.17, 2.92, 23.072], [8.426, 9.922, 23.064], [5.836, 1.173, 21.972], [9.675, 9.924, 21.478], [3.172, 9.92, 23.07], [2.338, -0.171, 16.042], [7.031, 4.662, 17.943], [2.872, 2.308, 18.23], [4.254, 6.391, 19.294], [3.171, 6.42, 23.072], [5.837, 8.174, 21.972], [9.505, 10.055, 19.4], [5.65, 4.75, 19.838], [0.351, 4.674, 19.814], [0.768, -0.249, 14.747], [1.803, 4.585, 17.543], [8.346, 9.996, 12.434], [9.516, 6.56, 15.973], [4.111, 6.345, 15.718], [4.453, 9.905, 15.33], [3.529, 4.488, 16.377], [7.96, 4.939, 16.157], [5.188, 0.845, 11.856], [5.418, 8.129, 16.036], [3.141, 4.765, 19.389], [0.686, 8.079, 14.632], [5.6, 6.198, 17.687], [8.37, 4.645, 19.467], [7.608, 0.735, 16.31], [2.595, 10.138, 18.612], [3.999, 1.233, 13.832], [9.153, 5.626, 11.48], [7.501, 1.54, 12.329], [9.457, 3.118, 15.927], [9.198, 10.183, 14.461]]}, "notes_on_the_results": {"known_limit": "Where our DFT code holds a lanthanide's 4f shell in the core, it uses pslibrary's PAW files with an added f projector. That projector was set by agreement with VASP, so a repeat in VASP isn't wholly independent. "}, "run_times": ["melt and quench of 2 cells with the learned potential PET-MAD, 64 runs (164 atoms): 2,499 to 4,549 s each on 4 vCPUs (AMD EPYC, Intel Xeon).", "r²SCAN relaxation in our DFT code, 127 runs (164 atoms): 147 to 1,082 s each on 16 vCPUs (AMD EPYC, Intel Xeon).", "HSE06 single point in our DFT code, 4 runs (164 atoms): 562 to 1,181 s each on 16 vCPUs (AMD EPYC, Intel Xeon)."]}